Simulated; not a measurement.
{"formula": "CaRhPdP2", "space_group": "I-4m2", "property": "orbital make-up of the electronic states", "method": {"name": "r²SCAN, with Löwdin's projections of the states", "program": "our DFT code", "known_error": "In our tests on 61 crystals, our DFT code and VASP agreed within 0.05 eV on a centre and 1 point on a share nine times in ten, but another choice of orbitals often changes a share by 10 to 60% of itself, and typically moves a centre by 0.1 eV, or by 0.3 for an early metal's d and 0.7 for a metal's p."}, "notes": ["Our DFT code projects the states on free atoms' orbitals, made orthogonal by Löwdin's method, and our own script averages over energy, so counts and shares are approximate.", "A shell's centre is the mean energy of the middle 80% of its filled states, over all its element's atoms, and its marks are the means around their 10% and 90% points. Its count includes its share of the bonds, so a formally empty shell has one too.", "Energies are from the Fermi level, and states are counted down to −12 eV, or −17 for P 3p. A shell may have gaps between its marks, so its centre is a mean and needn't be a level. Weight in a distant band can pull a mark far out, and the centre too.", "Densities of states are of both spins, and are converged to about 5%, except beside narrow peaks and in dips. Those at the Fermi level are averaged over about 0.1 eV, so beside a steep edge they take in its tail.", "The rest of the states lies in shells that aren't named, such as most elements' outer s, or in no orbital, as between the atoms. Most metals' empty p shells aren't projected on, so their neighbours' counts and shares take in part of that weight.", "The empty d shell of Ca is projected on for the shares, and not for the counts.", "The d shell of Ca is wide enough to take in part of the neighbours' states, so its weight at the Fermi level can be too high."], "values": {"filled_shells": {"Rh 4d": {"electrons_per_atom": 8.5, "centre_eV": -3.01, "lower_mark_eV": -5.6, "upper_mark_eV": -0.9}, "Pd 4d": {"electrons_per_atom": 9.3, "centre_eV": -4.17, "lower_mark_eV": -6.3, "upper_mark_eV": -1.9}, "P 3p": {"electrons_per_atom": 3.8, "centre_eV": -5.02, "lower_mark_eV": -7.9, "upper_mark_eV": -1.2}}, "states_at_the_fermi_level_per_eV_per_atom": 0.47, "mean_states_per_eV_per_atom_in_ranges_from_the_fermi_level": {"−1.5 to 0 eV": 0.47, "−0.3 to 0 eV": 0.36, "0 to 0.3 eV": 0.59, "0 to 1.5 eV": 0.33}, "shares_at_the_fermi_level_percent": {"Rh 4d": 37, "P 3p": 26, "Pd 4d": 17, "Ca 3d": 11, "the rest": 9}, "states_at_the_fermi_level_per_eV_per_atom_of_its_element": {"Ca 3d": 0.26, "Rh 4d": 0.87, "Pd 4d": 0.41, "P 3p": 0.3}}, "structure": {"cell": {"a": 4.062, "c": 9.711}, "sites": [["Ca", "2a", 0, 0, 0], ["Rh", "2c", 0, 0.5, 0.25], ["Pd", "2d", 0, 0.5, 0.75], ["P", "4e", 0, 0, 0.3884]], "relaxed_in": "r²SCAN", "starting_structure": "a calculated one from the Open Quantum Materials Database"}, "ground_state": {"method": "r²SCAN", "program": "our DFT code", "energy_above_hull_meV_per_atom": 63, "magnetic_order": "none"}, "notes_on_the_results": {"notes": ["Within 1.5 eV of the Fermi level the density of states, per eV and atom and averaged over about 0.1 eV, is highest (0.67) at −0.70 eV. It stays above half of that from −2.03 to +0.58 eV, which reaches beyond those 1.5 eV. Within 1.5 eV of the Fermi level it is lowest (0.18) at the upper end of that range."]}, "run_times": {"this_property": ["Our DFT code, r²SCAN single point with density of states, 2 runs (5 atoms, 10×10×10 k-mesh, 18×18×18 k-mesh for the density of states): 53 to 63 s each on 4 vCPUs (AMD EPYC).", "Of these, the runs added for the analysis of the shells (methods run: r²SCAN) used 4.2 vCPU-minutes.", "Of these, the runs added for the analysis of the Fermi level (methods run: r²SCAN) used 3.5 vCPU-minutes.", "A calculation may also rest on runs that weren't added for it."]}}